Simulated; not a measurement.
{"formula": "KCO2N5", "space_group": "P2_1/c", "property": "dielectric response", "method": {"name": "r²SCAN perturbation theory, at 0 K", "program": "dft", "known_error": "In our tests against measurements, in r²SCAN, electronic permittivities of main-group and closed-shell compounds were typically 4% too high (65 crystals), and static ones under 20 were 4% off (85, mostly measured at room temperature)."}, "notes": ["The indices and the reflectance, at normal incidence, hold well below the gap and above the vibrations, and the polarisability is by Clausius and Mossotti's relation. A single permittivity is a mean over directions, and the single index and the reflectance follow from the mean electronic permittivity. The principal indices are listed lowest first, and the birefringence is their spread.", "Tensors have x along a and y in the plane of a and b, and a Born tensor is that of the atom at its site's listed position, with a row for each direction of the field. An element's sites are numbered in the structure's order.", "The listed frequencies are harmonic, at Γ and transverse, with each degenerate set given once. Stability away from Γ wasn't calculated.", "The remaining notes are on the crystal's structure and ground state.", "The gap in r²SCAN is typically 20 to 30% too narrow, by our tests."], "caution": "Some of these results are doubtful; see the notes after them.", "structure": {"cell": {"a": 4.799, "b": 13.284, "c": 7.979, "beta": 96.53}, "sites": [["K", "4e", 0.159, 0.1351, 0.258], ["C", "4e", 0.4502, 0.6208, 0.7862], ["O", "4e", 0.2216, 0.1338, 0.8972], ["O", "4e", 0.3549, 0.5155, 0.3287], ["N", "4e", 0.1412, 0.6355, 0.948], ["N", "4e", 0.237, 0.7272, 0.9149], ["N", "4e", 0.2749, 0.5668, 0.8679], ["N", "4e", 0.3633, 0.0771, 0.8201], ["N", "4e", 0.4332, 0.7194, 0.8122]], "relaxed_in": "r²SCAN", "starting_structure": "a measured one from the Crystallography Open Database"}, "values": {"static_permittivity": 4.41, "electronic_permittivity": 2.48, "ionic_permittivity": 1.93, "refractive_index": 1.57, "principal_refractive_indices": [1.371, 1.62, 1.712], "birefringence": 0.341, "reflectance_below_the_gap": 0.05, "electronic_polarisability_Å3_per_formula_unit": 9.96, "static_permittivity_tensor": [[4.12, 0, -0.48], [0, 4.85, 0], [-0.48, 0, 4.27]], "electronic_permittivity_tensor": [[2.54, 0, -0.51], [0, 2.63, 0], [-0.51, 0, 2.27]], "born_charges_e": [{"site": "K", "mean": 1.26, "tensor": [[1.21, -0.01, -0.1], [-0.01, 1.38, -0.07], [-0.07, -0.04, 1.19]]}, {"site": "C", "mean": -0.06, "tensor": [[-0.24, 0.37, 0.45], [0.35, 0.14, -0.24], [0.42, -0.3, -0.08]]}, {"site": "O1", "mean": -0.97, "tensor": [[-1.13, 0.42, 0.61], [0.33, -0.89, -0.25], [0.64, -0.32, -0.89]]}, {"site": "O2", "mean": -0.98, "tensor": [[-0.62, 0.21, 0.23], [0.15, -1.76, -0.22], [0.18, -0.15, -0.54]]}, {"site": "N1", "mean": -0.35, "tensor": [[-0.48, 0.41, 0.2], [-0.08, -0.13, 0.06], [0.16, -0.31, -0.43]]}, {"site": "N2", "mean": -0.31, "tensor": [[-0.42, -0.06, 0.05], [0.43, -0.14, -0.28], [0.11, 0.11, -0.37]]}, {"site": "N3", "mean": -0.2, "tensor": [[0.12, -0.1, -0.31], [-0.03, -0.74, 0], [-0.23, 0.01, 0.01]]}, {"site": "N4", "mean": 1.82, "tensor": [[1.82, 0.05, -1.17], [0.1, 2.35, -0.19], [-1.17, -0.05, 1.3]]}, {"site": "N5", "mean": -0.22, "tensor": [[-0.25, -0.42, 0.03], [-0.43, -0.21, 0.31], [-0.04, 0.32, -0.19]]}], "infrared_active_frequencies_cm-1": [29, 55, 57, 62, 74, 85, 91, 98, 107, 122, 129, 137, 139, 146, 147, 152, 161, 235, 241, 269, 271, 465, 465, 552, 554, 688, 689, 751, 752, 791, 791, 849, 849, 997, 997, 1061, 1062, 1074, 1074, 1206, 1207, 1213, 1214, 1341, 1343, 1417, 1419, 1444, 1451, 1543, 1558], "permittivity_that_each_adds": [0.15, 0.13, 0.06, 0.01, 0.03, 0.01, 0.32, 0.21, 0.06, 0.2, 0.07, 0.14, 0.03, 0.04, 0.0, 0.07, 0.24, 0.0, 0.05, 0.0, 0.0, 0.0, 0.0, 0.0, 0.0, 0.0, 0.01, 0.0, 0.0, 0.0, 0.0, 0.0, 0.01, 0.01, 0.0, 0.0, 0.0, 0.0, 0.0, 0.0, 0.01, 0.0, 0.0, 0.0, 0.01, 0.01, 0.02, 0.01, 0.0, 0.02, 0.01], "other_optical_frequencies_cm-1": [28, 37, 47, 52, 60, 71, 74, 89, 91, 103, 107, 119, 130, 131, 142, 147, 153, 154, 155, 160, 243, 246, 267, 269, 466, 466, 552, 552, 690, 690, 751, 752, 791, 791, 852, 853, 1001, 1003, 1061, 1063, 1074, 1074, 1208, 1209, 1214, 1214, 1344, 1346, 1419, 1421, 1447, 1449, 1531, 1534], "highest_polar_longitudinal_frequency_cm-1": 1563}, "ground_state": {"method": "r²SCAN", "program": "dft", "energy_above_hull_meV_per_atom": 636, "magnetic_order": "none"}, "notes_on_the_results": {"notes": ["Of the 1.93 that the ions add to the mean permittivity, 0.32 comes from the vibration at 91 cm⁻¹ (kinetic energy 45% K, 39% N and 13% O), 0.24 from that at 161 cm⁻¹ (64% K and 32% N) and 0.21 from that at 98 cm⁻¹ (57% N and 28% K). The lowest vibration that adds 0.1 or more is at 29 cm⁻¹ (35% K, 33% N and 28% O), and adds 0.15. The polar vibrations' mean frequency, weighted by what each adds and taken over inverse squares, is 73 cm⁻¹.", "The lowest optical vibration's kinetic energy is 57% N and 28% K, and the highest one's 67% N and 30% O.", "The lowest vibration at Γ, at 28 cm⁻¹, is too near zero to tell whether the crystal would distort.", "The structure's symmetry forbids piezoelectricity."]}, "run_times": {"this_property": ["r²SCAN DFPT Γ-point phonons, permittivity and Born charges with their ground state (36 atoms, 20 k-points, further k-points of its own for the field's response): 95 s on 16 vCPUs (AMD EPYC)."]}}